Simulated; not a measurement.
{"formula": "SrNi10P6", "space_group": "Cmce", "property": "relaxed structure and formation energy", "method": {"name": "r²SCAN", "program": "dft", "known_error": "On compounds other than oxides and halides in our tests, it missed measured formation enthalpies by 0.06 eV per atom and volumes by 1.6% on average. Its competing phases and elements may have used any of our builds. Put on one zero, their energies agreed within 0.13 meV per atom in nine of ten, but about one magnetic run in fifty ended in another state."}, "notes": ["A learned potential took the relaxation's first steps, and DFT finished it. No distortion of lower symmetry was looked for, except any that an order of spins or orbitals brings, so the crystal may be unstable against one.", "The hull is built from a list of measured and predicted phases of these elements, in the same method. Most of those were relaxed by a learned potential and then loosely by DFT, which in a few left the potential's cell as it was.", "In our tests the cohesive energies of 22 transition metals missed by 0.4 eV per atom on average, and a compound carries its elements' errors in proportion.", "The states at the Fermi level are averaged over about 0.1 eV.", "A label such as Ni1 counts that element's sites, in the structure's order.", "The formation energy is relative to fcc Sr (ferromagnetic in r²SCAN, unlike the real metal; the moments lower that metal by about 8 meV per Sr atom), ferromagnetic fcc Ni and black P (measured enthalpies usually start from red P or else from white P, which lies higher)."], "structure": {"cell": {"a": 6.371, "b": 15.996, "c": 8.669}, "sites": [["Sr", "4a", 0, 0, 0], ["Ni", "8e", 0.25, 0.1634, 0.25], ["Ni", "8f", 0, 0.0441, 0.6191], ["Ni", "8f", 0, 0.2069, 0.7902], ["Ni", "16g", 0.2003, 0.1736, 0.5296], ["P", "8e", 0.25, 0.3936, 0.25], ["P", "8f", 0, 0.0907, 0.3718], ["P", "8f", 0, 0.2086, 0.0723]], "relaxed_in": "r²SCAN", "before_relaxation": {"source": "a calculated one from the Materials Project", "space_group": "Cmce", "cell": {"a": 6.43, "b": 16.07, "c": 8.726}, "sites": [["Sr", "4a", 0, 0, 0], ["Ni", "8e", 0.25, 0.1635, 0.25], ["Ni", "8f", 0, 0.0437, 0.6195], ["Ni", "8f", 0, 0.2065, 0.7907], ["Ni", "16g", 0.2003, 0.1735, 0.5299], ["P", "8e", 0.25, 0.3944, 0.25], ["P", "8f", 0, 0.0912, 0.3714], ["P", "8f", 0, 0.2084, 0.073]]}}, "values": {"formation_energy_eV_per_atom": -0.672, "energy_above_hull_meV_per_atom": 4, "cohesive_energy_eV_per_atom": 4.71, "band_gap_eV": 0.0, "states_at_fermi_level_per_eV_per_atom": 0.51, "unenhanced_sommerfeld_coefficient_mJ_per_K2_per_mol_of_atoms": 1.2, "density_g_per_cm3": 6.47, "volume_Å3_per_atom": 12.99, "magnetic_order": "none", "dimensions_of_bonding": 3, "is_polar": false, "nearest_neighbours_Å": {"Ni–P": 2.16, "Sr–P": 3.18}, "neighbours": {"Sr": "12 P at 3.18 to 3.67 Å and 10 Ni (6 at 3.38 and 4 at 3.42 Å) [SrP₁₂ icosahedron]", "Ni1": "4 P (2 at 2.24 and 2 at 2.33 Å) and 4 Ni (2 at 2.45 and 2 at 2.64 Å)", "Ni2": "4 P (1 at 2.16, 2 at 2.19 and 1 at 2.27 Å) and 3 Ni (1 at 2.50 and 2 at 2.55 Å) [NiP₄ tetrahedron, angles 93 to 116°]", "Ni3": "4 P (2 at 2.29, 1 at 2.32 and 1 at 2.44 Å) and 6 Ni (2 at 2.52, 2 at 2.64 and 2 at 2.65 Å)", "Ni4": "4 P at 2.18 to 2.31 Å and 6 Ni at 2.45 to 2.65 Å [NiP₄ tetrahedron, angles 105 to 113°]", "P1": "6 Ni (2 at 2.19, 2 at 2.22 and 2 at 2.29 Å) and 2 Sr at 3.18 Å", "P2": "6 Ni at 2.16 to 2.29 Å and 3 Sr (1 at 3.53 and 2 at 3.67 Å)", "P3": "8 Ni at 2.18 to 2.44 Å and 1 Sr at 3.40 Å"}, "lowest_mixture_of_other_formulas": [{"formula": "SrNi9P5", "space_group": "P6_3/mmc", "share_of_atoms": 0.882, "formation_energy_eV_per_atom": -0.701, "structure_is_from": "the Materials Project"}, {"formula": "Ni5P4", "space_group": "P6_3mc", "share_of_atoms": 0.088, "formation_energy_eV_per_atom": -0.504, "structure_is_from": "the Materials Project"}, {"formula": "NiP2", "space_group": "Pnnm", "share_of_atoms": 0.029, "formation_energy_eV_per_atom": -0.436, "structure_is_by_analogy": true}], "energy_above_that_mixture_meV_per_atom": 4}, "measured": ["Measured at an unlisted temperature, in space group Pnma: a = 15.993 Å, b = 6.473 Å and c = 8.735 Å (Keimes et al., Zeitschrift für anorganische und allgemeine Chemie 626, 1653, 2000; COD 1526573). The relaxed volume is 2.3% smaller. The relaxed crystal is more symmetric than the measured one: its cell's shape differs by strains of up to 0.8%, and its atoms are displaced by up to 0.16 Å. The measured crystal has twice as many atoms in its primitive cell.", "Measured: volume 13.43 Å³/atom (diffraction)."], "notes_on_the_results": {"notes": ["Through its 12 P, Sr shares faces with 4 Sr and 16 Ni, edges with 2 Sr, and corners with 28 Ni. Through its 4 P, each Ni shares faces with 1 to 3 Sr, edges with 4 to 6 Ni, and corners with 1 to 4 Sr and 12 to 16 Ni (Ni–P–Ni 69 to 145°).", "Another structure of this formula, a measured one (COD 1526573) in space group Pnma, lies 1 meV per atom below the crystal, which counts as a tie, and has nearly the same volume.", "The relaxed crystal is itself among the listed phases, one from the Materials Project, and the Materials Project or the COD lists a sample in its space group.", "No lower state came from starting with parallel or opposed spins."]}, "run_times": {"relaxation_and_ground_state": ["The learned potential PET-OMat, first guess at the structure, which DFT may not use (34 atoms): 9 s on 4 vCPUs (Intel Xeon).", "r²SCAN single point (34 atoms, 24 k-points, spin-polarised): 44 s on 4 vCPUs (AMD EPYC).", "r²SCAN single point, 15 runs: from 11 s (34 atoms, 80 k-points, light settings) to 58 s (68 atoms, 40 k-points, spin-polarised, light settings) on 16 vCPUs (AMD EPYC), summing to 7.7 min.", "r²SCAN relaxation (34 atoms, 96 k-points, 6 steps): 26 s on 16 vCPUs (AMD EPYC).", "r²SCAN single point with band energies (34 atoms, 120 k-points, bands at 118 k-points): 56 s on 16 vCPUs (AMD EPYC).", "Together these used 2.5 vCPU-hours."]}}